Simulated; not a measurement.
{"formula": "Na2SiAs2", "space_group": "Ibam", "property": "elastic stiffness", "method": {"name": "r²SCAN, from the stresses under strains of about 1% with the atoms relaxed, at 0 K", "program": "dft", "known_error": "In our tests of r²SCAN on semiconductors and insulators without moments, the bulk modulus was typically 6% from the measured one (167 crystals), and the shear modulus 4%, mostly too high (57)."}, "notes": ["The constants are the independent ones, in Voigt's notation, with x along a and y in the plane of a and b.", "The first three moduli are a polycrystal's, as Hill's means of Reuss's and Voigt's bounds, and they give the sound speeds and the Debye temperature. The hydrostatic bulk modulus is a single crystal's, in the limit of zero pressure. The minimum conductivity is Cahill's estimate of what vibrations alone would carry in the same solid fully disordered, at high temperature, and isn't the crystal's.", "An elastically stable crystal can still have unstable vibrations."], "caution": "Some of these results are doubtful; see the notes after them.", "values": {"bulk_modulus_GPa": 30.0, "shear_modulus_GPa": 11.5, "young_modulus_GPa": 30.6, "poisson_ratio": 0.33, "elastically_stable": true, "elastic_constants_GPa": {"C11": 38.3, "C12": 34.5, "C13": 13.4, "C22": 50.8, "C23": 8.9, "C33": 69.1, "C44": 6.8, "C55": 12.5, "C66": 16.3}, "density_g_per_cm3": 3.11, "hydrostatic_bulk_modulus_GPa": 29.8, "bulk_modulus_bounds_GPa": [29.8, 30.2], "shear_modulus_bounds_GPa": [9.2, 13.9], "universal_anisotropy_index": 2.6, "bulk_over_shear_modulus": 2.6, "young_moduli_along_x_y_z_GPa": [14.1, 19.6, 63.9], "linear_compressibilities_along_x_y_z_per_TPa": [16.4, 6.71, 10.4], "longitudinal_sound_speed_km_per_s": 3.82, "transverse_sound_speed_km_per_s": 1.92, "mean_sound_speed_km_per_s": 2.16, "debye_temperature_K": 223, "minimum_lattice_thermal_conductivity_W_per_m_K": 0.51}, "structure": {"cell": {"a": 6.464, "b": 11.812, "c": 6.253}, "sites": [["Na", "8j", 0.1551, 0.3598, 0], ["Si", "4a", 0, 0, 0.25], ["As", "8j", 0.1894, 0.1094, 0]], "relaxed_in": "r²SCAN", "starting_structure": "a calculated one, made by putting other elements into a structure from the Materials Project or the Crystallography Open Database and relaxing it with the learned potential PET-OMat"}, "ground_state": {"method": "r²SCAN", "program": "dft", "energy_above_hull_meV_per_atom": 0, "magnetic_order": "none"}, "notes_on_the_results": {"notes": ["The crystal is so anisotropic that its polycrystal's shear modulus, and what follows from that, is only a rough guide.", "The remaining notes are on the crystal's structure and ground state.", "At its size, the gap in r²SCAN is typically 20 to 40% too narrow, by our tests, and can be under half the real one."]}, "run_times": {"this_property": ["r²SCAN relaxation in a fixed cell for the elastic constants, 7 runs (10 atoms, 240 k-points): from 15 s (3 steps) to 32 s (4 steps) on 16 vCPUs (Intel Xeon), summing to 2.4 min."]}}